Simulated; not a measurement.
{"material": "amorphous Si₁₁Sb₇Te₅₅Se₂₇", "family": "selector and phase-change alloys", "design": {"base": "Te", "second": "Si", "second_percent": 11, "third": "Se", "third_percent": 27, "fourth": "Sb", "fourth_percent": 7}, "nominal_atomic_percent": {"Sb": 7.0, "Se": 27.0, "Si": 11.0, "Te": 55.0}, "method": "A learned potential (a NEP) cooled 6 melts of about 100 atoms (starting temperature 1200 K) at 0.7 K/ps, under 0.3 GPa, and another, PET-MAD, annealed them. r²SCAN+rVV10 then relaxed each glass's atoms and volume at 0 K. The melts were cooled under a load, which was chosen to bring six trial glasses near their measured densities. So fast a quench leaves more disorder than a real glass has, and the composition may really crystallise or unmix. The cells were relaxed in r²SCAN+rVV10 at one k-point, without spin, first by VASP and then more tightly by our DFT code, which moved a cell's atoms by up to 2.23 Å. The density, the neighbours, the spectrum and HSE06's levels are our DFT code's, of the cells as it left them. The moduli, the formation energy and any dielectric constant are VASP's, of the cells as VASP had left them. A cell counts as relaxed if no force is over 0.15 eV/Å. A learned potential proposes how the ions follow a strain or a field, and directions in which it slides are pinned. That can leave one cell's modulus a fifth too high. The moduli are Voigt's averages, an upper bound. Neighbours are counted within 0.4 Å of the sum of their covalent radii but not across four-membered rings, and their means are over the atoms. The mean bond length averages each kind of bond's median. The formation energy is from the elements' crystals and molecules, whose runs had their own cutoff and k-meshes, with no correction. The electrons' responses are plain r²SCAN's. The spectrum is our DFT code's, of independent electrons on a 2×2×2 mesh, with the empty bands raised by HSE06's shift. Tauc's line is fitted where α is 100,000 to 400,000 per cm. The index is at 1550 nm, from that spectrum alone. The index leaves out the defects' absorption, below the Tauc gap or under 0.25 eV in r²SCAN. From that cut up to the foot of the range of Tauc's fit, or to 0.2 eV above the cut if that is higher, ε₂ is capped by a curve of Tauc's form, (1 − cut/E)², which is scaled to meet the spectrum there, so that ε₂ falls to zero with no step. That shape is a choice. The index's standard error holds the cut and the cap still. A nearly gapless cell's index can be a fifth from the others'. The gap between a cell's HSE06 levels is left out where its gap at Γ in r²SCAN+rVV10 is under 0.25 eV, as such a cell may have a lower state with spin. In plain r²SCAN the mean gap of the cells whose HSE06 gaps are given is 0.48 eV at Γ, but 0.32 eV on the spectrum's mesh, so a gap at Γ can overstate a cell's band gap.", "check_against_measurements": {"summary": "Against measurements on chalcogenide films and glasses, this method's mean error, and its root-mean-square error in a change, were: density 3% low and 4% (32 cases, and 1 with no value); Young's modulus 14% low and 20% (32 cases); index 7% high and 11% (18 cases); dielectric constant κ 4% high and 24% (8 cases, and 2 with no value); Tauc gap 22% low and 29% (27 cases). Over amorphous materials of all sorts, they were 1% high and 2% for 50 bond lengths, and 1% high and 13% for 53 coordination numbers. Between like materials the Tauc gap did no better than predicting no change. There were too few cases to judge dielectric constant κ. No formation energy or thermal conductivity was compared. The check didn't have the cap on the spectrum, or our DFT code's relaxation, spectra and levels, so the errors with those are untested.", "properties": {"density": {"bar": "met", "least_change_taken_as_resolved": "10%"}, "Young's modulus": {"bar": "missed, with an error in a change of 20%, against a bar of 13% and 44% for predicting no change", "least_change_taken_as_resolved": "22%"}, "refractive index": {"bar": "missed, with an error in a change of 11%, against a bar of 3.5% and 22% for predicting no change", "least_change_taken_as_resolved": "13%"}, "mean bond length": {"bar": "missed, with an error in a change of 2.7% among films, against a bar of 2% and 22% for predicting no change", "least_change_taken_as_resolved": "4%"}, "mean coordination number": {"bar": "missed, with an error in a change of 13% (15% among films), against a bar of 10% and 69% for predicting no change", "least_change_taken_as_resolved": "17%"}}, "failed": {"Tauc gap, between like materials": "an error in a change of 29%, against a bar of 9% and 24% for predicting no change"}}, "caution": "Some of these results are doubtful; see the notes after them.", "density_g_per_cm3": {"mean": 4.976, "standard_error": 0.031, "cells": 6}, "youngs_modulus_gpa": null, "refractive_index": {"mean": 3.563, "standard_error": 0.061, "cells": 6}, "tauc_gap_ev": {"mean": 0.857, "standard_error": 0.048, "cells": 6}, "mean_coordination": {"mean": 2.423, "standard_error": 0.01, "cells": 6}, "mean_bond_length_angstrom": {"mean": 2.615, "standard_error": 0.003, "cells": 6}, "formation_energy_ev_per_atom": {"mean": -0.062, "standard_error": 0.002, "cells": 6}, "reuss_lower_bound_on_youngs_modulus_gpa": null, "neighbours": {"Sb": {"Se": {"number": 1.738, "median_distance_angstrom": 2.628}, "Te": {"number": 1.429, "median_distance_angstrom": 2.878}}, "Se": {"Sb": {"number": 0.451, "median_distance_angstrom": 2.628}, "Si": {"number": 1.302, "median_distance_angstrom": 2.291}, "Te": {"number": 0.247, "median_distance_angstrom": 2.603}}, "Si": {"Se": {"number": 3.197, "median_distance_angstrom": 2.291}, "Si": {"number": 0.03, "median_distance_angstrom": 2.347}, "Te": {"number": 0.773, "median_distance_angstrom": 2.531}}, "Te": {"Sb": {"number": 0.182, "median_distance_angstrom": 2.878}, "Se": {"number": 0.121, "median_distance_angstrom": 2.603}, "Si": {"number": 0.155, "median_distance_angstrom": 2.531}, "Te": {"number": 1.764, "median_distance_angstrom": 2.81}}}, "spectrum": {"note": "Near and below the gap it includes the defect states that so fast a quench leaves. There one cell's transition can dominate, and so coarse a mesh can exaggerate it. Points that those lowest transitions dominate are left out.", "photon_energy_ev": [0.9, 1.4, 1.9, 2.4, 2.9, 3.4, 3.9], "epsilon_2": [2.949, 4.763, 8.972, 12.131, 12.975, 11.822, 9.413]}, "each_cells_hse06_gap_between_levels_at_gamma_ev": [0.422, null, 0.916, 0.513, 1.173, 0.614], "hse06_shift_of_the_spectrum_ev": 0.339, "each_cells_refractive_index": [3.545, 3.411, 3.492, 3.763, 3.43, 3.721], "notes_on_the_results": {"known_limit": "A later test found that the cells of amorphous Si₁₁Sb₇Te₅₅Se₂₇ have partly unmixed. On average, Te is 80% of the atoms in a cell's richer half and 33% in the other, where a random mix would give about 63% and 47%. The means over the cells may therefore depend on their size, and needn't be a uniform film's.", "why_null": "Values of youngs_modulus_gpa and reuss_lower_bound_on_youngs_modulus_gpa that aren't known to be sound are left out.", "remarks": ["Cell 1 gave no response to a field. As VASP had left it, its gap in r²SCAN is under 0.25 eV, which is too narrow for a finite field.", "Cell 2 gave no response to a field. As VASP had left it, its gap in r²SCAN is under 0.25 eV, which is too narrow for a finite field.", "Cell 3 gave no response to a field. As VASP had left it, its gap in r²SCAN is under 0.25 eV, which is too narrow for a finite field.", "Cell 4 gave no response to a field. As VASP had left it, its gap in r²SCAN is under 0.25 eV, which is too narrow for a finite field.", "HSE06's highest filled and lowest empty levels at Γ may be a defect's.", "HSE06's shift is how much further apart it puts the six levels on each side of the gap, on average, than r²SCAN does.", "Tauc's line is fitted to the cells' mean r²SCAN spectrum of independent electrons, raised by HSE06's shift, where α is 100,000 to 400,000 cm⁻¹.", "The cells that have a spectrum have a mean density of 4.976 g/cm³.", "The index depends on the place and the shape of its cut. With a linear ramp from 0.2 eV below the cut to 0.2 eV above it, in place of the cap, it would be 3.698."]}, "run_times": ["melt and quench on a learned NEP in LAMMPS, and an anneal on PET-MAD-S 1.6, 6 runs (98 to 102 atoms): 810 to 1,083 s each on 4 vCPUs (AMD EPYC).", "r²SCAN+rVV10 relaxation in our DFT code, 6 runs (98 to 102 atoms): 87 to 563 s each on 8 vCPUs (AMD EPYC).", "r²SCAN optical spectrum and HSE06 levels in our DFT code, 6 runs (98 to 102 atoms): 124 to 269 s each on 16 vCPUs (AMD EPYC)."]}